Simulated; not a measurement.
{"formula": "PtCu4Au", "space_group": "Immm", "property": "orbital make-up of the electronic states", "method": {"name": "r²SCAN, with Löwdin's projections of the states", "program": "our DFT code", "known_error": "In our tests on 61 crystals, our DFT code and VASP agreed within 0.05 eV on a centre and 1 point on a share nine times in ten, but another choice of orbitals often changes a share by 10 to 60% of itself, and typically moves a centre by 0.1 eV, or by 0.3 for an early metal's d and 0.7 for a metal's p."}, "notes": ["Our DFT code projects the states on free atoms' orbitals, made orthogonal by Löwdin's method, and our own script averages over energy, so counts and shares are approximate.", "A shell's centre is the mean energy of the middle 80% of its filled states, over all its element's atoms, and its marks are the means around their 10% and 90% points. Its count includes its share of the bonds, so a formally empty shell has one too.", "Energies are from the Fermi level, and states are counted down to −12 eV. A shell may have gaps between its marks, so its centre is a mean and needn't be a level. Weight in a distant band can pull a mark far out, and the centre too.", "Densities of states are of both spins, and are converged to about 5%, except beside narrow peaks and in dips. Those at the Fermi level are averaged over about 0.1 eV, so beside a steep edge they take in its tail.", "These states are calculated without spin–orbit coupling, which would split Au 5d and Pt 5d."], "caution": "Some of these results are doubtful; see the notes after them.", "values": {"filled_shells": {"Pt 5d": {"electrons_per_atom": 9.3, "centre_eV": -2.99, "lower_mark_eV": -5.6, "upper_mark_eV": -1.0}, "Cu 3d": {"electrons_per_atom": 9.8, "centre_eV": -2.56, "lower_mark_eV": -4.3, "upper_mark_eV": -1.3}, "Au 5d": {"electrons_per_atom": 9.7, "centre_eV": -4.91, "lower_mark_eV": -6.3, "upper_mark_eV": -2.0}}, "states_at_the_fermi_level_per_eV_per_atom": 0.34, "mean_states_per_eV_per_atom_in_ranges_from_the_fermi_level": {"−1.5 to 0 eV": 1.07, "−0.3 to 0 eV": 0.34, "0 to 0.3 eV": 0.32, "0 to 1.5 eV": 0.27}, "shares_at_the_fermi_level_percent": {"Cu 3d": 27, "Pt 5d": 13, "Au 5d": 4, "the rest": 56}, "states_at_the_fermi_level_per_eV_per_atom_of_its_element": {"Pt 5d": 0.28, "Cu 3d": 0.14, "Au 5d": 0.073}}, "structure": {"cell": {"a": 4.14, "b": 5.371, "c": 7.169}, "sites": [["Pt", "2a", 0, 0, 0], ["Cu", "8l", 0, 0.2576, 0.3334], ["Au", "2d", 0.5, 0, 0.5]], "relaxed_in": "r²SCAN", "starting_structure": "a calculated one from the Alexandria database"}, "ground_state": {"method": "r²SCAN", "program": "our DFT code", "energy_above_hull_meV_per_atom": 75, "magnetic_order": "none"}, "notes_on_the_results": {"notes": ["Within 1.5 eV of the Fermi level the density of states, per eV and atom and averaged over about 0.1 eV, is highest (2.79) at the lower end of that range. Within 1.5 eV of the Fermi level it is lowest (0.22) at +0.95 eV.", "The rest of the states lies in shells that aren't named, such as most elements' outer s, or in no orbital, as between the atoms. At the Fermi level it is so large that the named shells are a poor description. Most metals' empty p shells aren't projected on, so their neighbours' counts and shares take in part of that weight."]}, "run_times": {"this_property": ["Our DFT code, r²SCAN single point with density of states (6 atoms, 11×11×11 k-mesh, 20×20×20 k-mesh for the density of states): 65 s on 16 vCPUs (Intel Xeon)."]}}